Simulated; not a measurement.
{"formula": "C3H6AuIN2S", "space_group": "P2_1/c", "property": "refractive index and optical absorption", "method": {"name": "r²SCAN+rVV10 by independent particles, moved to HSE06's gap, without excitons, local fields, phonons or spin–orbit coupling", "program": "dft", "known_error": "In our tests on 54 crystals with direct gaps over 1.2 eV, it missed the refractive index measured below the gap by 3% on average, while Abbe numbers were about a quarter too high, and absorption near the edge was often only half the measured."}, "notes": ["Local fields would lower the index and the absorption most for light polarised perpendicular to its chains. If p, d or f levels of Au and I form a band edge, spin–orbit coupling mixes them, which can shrink the spread between polarisations.", "The onsets share the error of HSE06's gap. In our tests on 150 semiconductors to which it gave 1 to 4 eV, HSE06 missed the measured gap by 0.3 eV on average, and was up to about 1 eV too narrow in ionic ones.", "The remaining notes are on the crystal's structure and ground state.", "In our tests on compounds of Rh, Ir, Pd, Pt or Au with oxygen or a halogen, the gap in r²SCAN+rVV10 was typically 30 to 50% narrower than HSE06's, which may itself be too wide.", "With spin–orbit coupling a gap in r²SCAN+rVV10 is usually too narrow, so it needn't be nearer the real one than the gap without."], "caution": "Some of these results are doubtful; see the notes after them.", "structure": {"cell": {"a": 6.321, "b": 14.105, "c": 8.197, "beta": 100.31}, "sites": [["Au", "2a", 0, 0, 0], ["Au", "2b", 0.5, 0, 0], ["C", "4e", 0.0176, 0.1159, 0.6554], ["C", "4e", 0.128, 0.1618, 0.413], ["C", "4e", 0.2852, 0.0877, 0.5031], ["N", "4e", 0.0111, 0.6798, 0.9657], ["N", "4e", 0.1744, 0.056, 0.6362], ["H", "4e", 0.0339, 0.1344, 0.2974], ["H", "4e", 0.1328, 0.7275, 0.9821], ["H", "4e", 0.2089, 0.2267, 0.3865], ["H", "4e", 0.244, 0.0129, 0.7297], ["H", "4e", 0.3094, 0.0288, 0.4223], ["H", "4e", 0.4408, 0.1189, 0.556], ["S", "4e", 0.1382, 0.6133, 0.6935], ["I", "4e", 0.461, 0.6634, 0.3553]], "relaxed_in": "r²SCAN+rVV10", "starting_structure": "a measured one from the Crystallography Open Database"}, "values": {"refractive_index_at_long_wavelengths": 2.04, "electronic_permittivity": 4.18, "refractive_index_at_589_nm": 2.14, "refractive_index_at_589_nm_by_polarisation": {"at 38° from c": 2.05, "along b": 2.14, "at 28° from a": 2.21}, "birefringence_at_long_wavelengths": 0.132, "birefringence_at_589_nm": 0.169, "abbe_number": 15, "onset_of_direct_absorption_at_1_per_μm_eV": 3.62, "onset_above_band_gap_eV": 0.05, "onset_of_direct_absorption_at_10_per_μm_eV": 3.65, "direct_absorption_at_589_nm_per_μm": 0, "efficiency_of_an_ideal_solar_cell_0.5_μm_thick_by_direct_absorption_percent": 0.8}, "ground_state": {"method": "r²SCAN+rVV10", "program": "dft", "energy_above_hull_meV_per_atom": 146, "magnetic_order": "none"}, "notes_on_the_results": {"notes": ["Every transition is moved up by 0.60 eV, which makes the least direct gap 3.62 eV, as in HSE06. The band gap in HSE06 is 3.57 eV, and without phonons nothing is absorbed between the two.", "The transition across r²SCAN+rVV10's least direct gap, at Γ, is allowed: its Kane energy 2|p|²/m is 2.87 eV, as a mean over polarisations.", "Some polarisation reaches 1 per μm at 3.62 eV, and at 4.15 eV all of them do, a spread of 0.52 eV. The first polarisation lies along a and the last nearly perpendicular to the ab plane, 87° apart.", "Up to 11 eV, the mean ε₂, smoothed by 0.1 eV, has peaks of 2.8 at 3.8 eV, 6.0 at 5.5 eV, 4.5 at 6.4 eV and 3.8 at 8.0 eV.", "Spin–orbit coupling, which is left out, narrows the least direct gap by 0.20 eV, and may move the onsets by as much.", "The remaining notes are on the crystal's structure and ground state.", "The ground state's band edges weren't searched for again with spin–orbit coupling, so its gap with that may be too wide."]}, "run_times": {"this_property": ["HSE06 single point with band energies (56 atoms, 20 k-points, bands at 9 k-points): 59 s on 32 vCPUs (AMD EPYC).", "r²SCAN+rVV10 single point with independent-particle optics (56 atoms, 24 k-points, 12-point k-mesh for the optics, 298 bands, k·p interpolation between the k-points): 60 s on 16 vCPUs (AMD EPYC).", "r²SCAN+rVV10 single point with independent-particle optics (56 atoms, 24 k-points, 1 k-point for the optics, 85 empty bands): 36 s on 16 vCPUs (AMD EPYC).", "Together these used 57 vCPU-minutes."]}}